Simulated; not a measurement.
{"formula": "ZnO", "space_group": "P6_3mc", "property": "point defect", "of": {"defect": "interstitial N"}, "method": {"name": "r²SCAN supercell at one k-point, searched from several starting structures in PBEsol, corrected for its size, and set against HSE06's band edges, with the energies of the states that are stable or nearly so from a larger supercell of 140 atoms", "program": "VASP 6.6.1, with our DFT code for the band edges and the permittivity, and pydefect 0.10.1 for the correction", "known_error": "This sort of defect wasn't checked systematically, but donors' levels deeper than 0.1 eV were 0.4 eV from measured ones on average, and anion vacancies' 0.6 eV; formation energies were 0.5 eV off for Schottky and Frenkel pairs, nearly all in halides, and a like calculation of neutral oxygen vacancies was 0.8 eV off; those tests had no larger supercell."}, "notes": ["Charges from +3 to −3 were calculated, in a supercell of 72 atoms whose images lie 9.7 Å apart. There, at one mean-value k-point, away from Γ, VASP relaxed 25 defect structures with PBEsol, and then, with r²SCAN, the best at each charge that the defect held. A relaxation stops, often at its first step in the second functional, once it is predicted to gain under 4 meV more in the first or 8 meV in the second, and that gain is counted. One that runs out of steps may have up to 50 meV left. The size correction (after Kumagai and Oba) uses a static permittivity of 8.8 to 9.7 by axis.", "N₂ is taken as no richer than at 1000 K and 1 bar, and all else is at 0 K.", "The remaining notes are on the crystal's structure and ground state.", "The gap of an oxide of Zn, Cd, In or tetravalent Sn in r²SCAN is often half the real one."], "caution": "Some of these results are doubtful; see the notes after them.", "structure": {"cell": {"a": 3.235, "c": 5.212}, "sites": [["Zn", "2b", "1/3", "2/3", 0], ["O", "2b", "1/3", "2/3", 0.3795]], "relaxed_in": "r²SCAN", "starting_structure": "a measured one from the Crystallography Open Database"}, "values": {"host_band_gap_eV": 2.53, "stable_charges": [3, 1, 0], "further_charges_may_be_stable": true, "transition_levels": [{"charges": "+3/+1", "above_valence_band_eV": 0.13, "below_conduction_band_eV": 2.4}, {"charges": "+1/0", "above_valence_band_eV": 1.97, "below_conduction_band_eV": 0.56}], "formation_energy_with_fermi_level_at_valence_band_top_eV": {"+3": 3.12, "+2": 3.67, "+1": 3.38, "0": 5.34, "-1": 8.61}, "formation_energy_with_fermi_level_in_mid_gap_eV": 4.64, "growth_for_these_energies": {"favours_the_defect": "most", "chemical_potentials_from_elements_at_0_K_eV": {"N": -1.03}, "in_equilibrium_with": ["N₂ gas at 1000 K and 1 bar"]}, "unpaired_electrons": {"+3": 0, "+1": 2, "0": 1}, "capture_of_a_carrier": {"charge_before": 0, "captures": "hole", "zero_phonon_line_eV": 1.96, "relaxation_energy_eV": 0.86, "mean_phonon_energy_meV": 80, "huang_rhys_factor": 10.7, "classical_barrier_to_nonradiative_capture_eV": 0.36, "emission_peak_if_radiative_eV": 1.11, "emission_width_at_300_K_eV": 0.65}}, "ground_state": {"method": "r²SCAN", "program": "our DFT code", "energy_above_hull_meV_per_atom": 0, "magnetic_order": "none"}, "notes_on_the_results": {"notes": ["Aligned by the mean electrostatic potential, HSE06's valence-band top lies 0.92 eV below r²SCAN's, and its conduction-band bottom 0.38 eV above r²SCAN's, whose gap is 1.23 eV with the supercell's settings. Unless it is said below, a deep level stays put while those edges move, so its depth changes by that edge's shift.", "With r²SCAN, VASP also relaxed the states that are stable or nearly so in a larger supercell, of 140 atoms whose images lie 12.4 Å apart, and corrected them likewise. That changed their energies by −0.30 eV at +3, −0.07 eV at +2, −0.12 eV at +1 and −0.08 eV at 0. The results include those changes, while the structures, the relaxation that follows a capture and any other state's energy are the first cell's. Counting from the valence-band top, the first cell alone gave (+3/+1) at 0.04 eV; (+1/0) at 1.93 eV. A still larger cell might move the formation energy by up to as much again, either way.", "The level (+3/+1) takes more than one electron at once (negative U), and there the charge +2 lies 0.41 eV higher.", "At a charge of 0, with one unpaired electron and 66% of the atoms' spin on one N, it has 1 O at 1.36 Å, and one O atom has moved 0.9 Å away from it. At a charge of +1, with two unpaired electrons and 80% of the atoms' spin on one N and one O, it has 1 O at 1.27 Å, and one O atom has moved 0.7 Å away from it. At a charge of +3, it has 2 O at 1.27 Å, and one Zn atom has moved 1.2 Å away from it.", "At a charge of −1 it or the atoms near it can rearrange, but the best such structure that was found misses being stable by 0.74 eV where it comes nearest: it has 1 O at 1.49 Å, and one O atom has moved 1.4 Å away from it.", "From its element at 0 K, whatever else that would form, it costs 1.03 eV less.", "At a charge of 0 the defect can capture a hole from the valence-band top, which frees 1.96 eV. The atoms then move, by 2.4 amu^½ Å in mass-weighted distance, and give 0.86 eV to phonons, so the emission peaks at 1.11 eV. Of that relaxation, 0.25 eV is the correction for the cell's size, mostly for the ions' polarisation beyond it. The motion and its forces are only those within the cell. By the forces that set off that motion, the phonons' mean energy is 80 meV, and so the Huang–Rhys factor is 11. That makes the band 0.62 eV wide at half its height in the cold, and 0.65 eV at 300 K. The two states' parabolas cross 0.36 eV up, which is the classical barrier to capture without light. Any error in HSE06's gap passes into these energies. Stiff modes rule the phonons' mean energy, so the Huang–Rhys factor is a lower bound. In our tests in GaN, this method's emission peaks were 0.15 to 0.9 eV too low.", "That near the valence-band top, and at so high a charge, (+3/+1) may not lie in the gap at all, given the error of the correction for the cell's size. The search stops at a charge of +3, though the defect has more electrons to lose. So a level may be missing, and the formation energy too high where the Fermi level is low.", "With the Fermi level at the valence-band top, the formation energy is 12.47 eV at a charge of −2 and 16.38 eV at −3. By these runs those charges are never stable, and in a larger cell the defect may not keep them.", "The size correction reaches 2.2 eV in the first supercell, so the energy at a charge of +3 is less sure. The level (+3/+1) lies inside r²SCAN's own valence band, and would leave the gap if it moved with that edge to HSE06's. Each charge's spin was chosen at a k-point that splits degenerate levels, and in PBEsol unless another came close there, so a higher one may be the true one. Only its likeliest places were calculated, so a lower one may have been missed. Only the nearest neighbours are listed, so longer bonds may be left out. HSE06 often makes so wide a gap too narrow, by a few tenths of an eV or, in the widest, by over 2 eV, so levels may lie further from one edge or both than is given, and one just inside the true gap may be missed. The edges' error also passes into the formation energies of charged states, and of those with a shallow or localised carrier.", "The functionals r²SCAN, HSE06 and DD-RSH-CAM agree that this defect can turn positive (a donor level), and that it is stable at a charge of +3, +1 and 0. A level counts here however deep it is, and needn't dope the crystal. Further charges may be stable in each. Of the levels that can be compared, (+3/+1) differs most: r²SCAN, HSE06 and DD-RSH-CAM put it 5%, 10% and 30% of the way up their gaps, and differ by 25% of the gap. These results aren't independent: each hybrid starts from r²SCAN's structures and spins and tries no other charge, and r²SCAN takes HSE06's band edges.", "Across a series of dopants between the atoms in this crystal, r²SCAN and HSE06 agree on the trend of the levels that both give as values. Among 7 dopants, 15 pairs of those levels have the same charges and lie at least 5% of the gap apart in some functional, and both put 15 of these pairs in the same order. That leaves out any level that one of them doesn't settle, on which they may agree less. On whether a dopant can turn positive, negative, both or neither anywhere in the gap, they agree for 7 of the 7 whose stable charges both give. DD-RSH-CAM has too few of those levels to be compared."]}, "run_times": {"this_property": ["Our DFT code, r²SCAN single point (4 atoms, 245 k-points): 4 s on 4 vCPUs (Intel Xeon Platinum 8488C).", "Our DFT code, HSE06 single point with band energies (4 atoms, 405 k-points, bands at 1 k-point): 16 s on 16 vCPUs (AMD EPYC).", "Our DFT code, r²SCAN single point with band energies (4 atoms, 486 k-points, bands at 4 k-points): 6 s on 4 vCPUs (Intel Xeon Platinum 8488C).", "Our DFT code, r²SCAN DFPT Γ-point phonons, permittivity and Born charges with their ground state (4 atoms, 600 k-points, further k-points of its own for the field's response): 44 s on 4 vCPUs (Intel Xeon).", "pydefect, finite-size charge corrections, 35 runs: 1 to 3 s each on 4 vCPUs, summing to 79 s.", "Its runs, timed or not, include those on the perfect crystal, and any on an element, but not those behind its hull of competing phases."]}}